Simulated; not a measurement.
{"formula": "Cs6Ag2O", "space_group": "P6_3mc", "property": "orbital make-up of the electronic states", "method": {"name": "r²SCAN, with Löwdin's projections of the states", "program": "our DFT code", "known_error": "In our tests on 61 crystals, our DFT code and VASP agreed within 0.05 eV on a centre and 1 point on a share nine times in ten, but another choice of orbitals often changes a share by 10 to 60% of itself, and typically moves a centre by 0.1 eV, or by 0.3 for an early metal's d and 0.7 for a metal's p."}, "notes": ["Our DFT code projects the states on free atoms' orbitals, made orthogonal by Löwdin's method, and our own script averages over energy, so counts and shares are approximate.", "A shell's centre is the mean energy of the middle 80% of its filled states, over all its element's atoms, and its marks are the means around their 10% and 90% points. Its count includes its share of the bonds, so a formally empty shell has one too.", "What a shell has below the lowest energy that is counted, as in the 2s bands of N, O and F, is left out, so its count can be short.", "Energies are from the Fermi level, and states are counted down to −12 eV, or −17 for Cs 5p. A shell may have gaps between its marks, so its centre is a mean and needn't be a level. Weight in a distant band can pull a mark far out, and the centre too.", "Densities of states are of both spins, and are converged to about 5%, except beside narrow peaks and in dips. Those at the Fermi level are averaged over about 0.1 eV, so beside a steep edge they take in its tail.", "The empty d shell of Cs isn't projected on, though those of Ca, Sr and Ba are. So the other atoms' figures take in part of that weight, and can read up to about a fifth higher than they would beside one of those three.", "These states are calculated without spin–orbit coupling, which would split Cs 5p."], "caution": "Some of these results are doubtful; see the notes after them.", "values": {"filled_shells": {"Cs 5p": {"electrons_per_atom": 5.9, "centre_eV": -10.92, "lower_mark_eV": -11.3, "upper_mark_eV": -10.5}, "Ag 4d": {"electrons_per_atom": 10.0, "centre_eV": -4.56, "lower_mark_eV": -4.6, "upper_mark_eV": -4.5}, "O 2p": {"electrons_per_atom": 5.4, "centre_eV": -2.45, "lower_mark_eV": -2.9, "upper_mark_eV": -2.4}}, "states_at_the_fermi_level_per_eV_per_atom": 0.49, "mean_states_per_eV_per_atom_in_ranges_from_the_fermi_level": {"−1.5 to 0 eV": 0.15, "−0.3 to 0 eV": 0.46, "0 to 0.3 eV": 0.74, "0 to 1.5 eV": 0.89}, "shares_at_the_fermi_level_percent": {"O 2p": 2, "the rest": 98}, "states_at_the_fermi_level_per_eV_per_atom_of_its_element": {"Ag 4d": 0.002, "O 2p": 0.074}}, "structure": {"cell": {"a": 8.443, "c": 14.546}, "sites": [["Cs", "6c", 0.1693, 0.8307, 0], ["Cs", "6c", 0.4899, 0.5101, 0.2212], ["Ag", "2a", 0, 0, 0.2171], ["Ag", "2b", "1/3", "2/3", 0.4935], ["O", "2b", "1/3", "2/3", 0.1056]], "relaxed_in": "r²SCAN", "starting_structure": "a calculated one from the Alexandria database"}, "ground_state": {"method": "r²SCAN", "program": "our DFT code", "energy_above_hull_meV_per_atom": 79, "magnetic_order": "none"}, "notes_on_the_results": {"notes": ["Within 1.5 eV of the Fermi level the density of states, per eV and atom and averaged over about 0.1 eV, is highest (1.32) at +1.10 eV. It stays above half of that from +0.08 to +1.28 eV. Unaveraged, it is under 0.002, as in a gap or a very light band, from about −2.18 to −0.53 eV.", "The rest of the states lies in shells that aren't named, such as most elements' outer s, or in no orbital, as between the atoms. At the Fermi level it is so large that the named shells are a poor description. Most metals' empty p shells aren't projected on, so their neighbours' counts and shares take in part of that weight."]}, "run_times": {"this_property": ["Our DFT code, r²SCAN single point with density of states (18 atoms, 75 k-points, 405-point k-mesh for the density of states): 2.3 min on 16 vCPUs (Intel Xeon)."]}}